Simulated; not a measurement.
{"material": "amorphous Si₇₄Zr₁₈B₈ oxide", "family": "silicate glasses and oxynitrides", "design": {"base": "Si", "second": "B", "second_percent": 8, "third": "Zr", "third_percent": 18, "fourth": null, "fourth_percent": 0, "nitrogen": 0}, "nominal_atomic_percent": {"B": 2.7, "O": 66.22, "Si": 25.0, "Zr": 6.08}, "method": "The learned potential PET-MAD-S 1.6 cooled 6 melts of about 99 atoms (starting temperature 4400 to 4500 K) at 120 K/ps, with its pressure corrected to DFT's, to 45% of their starting temperature, and then to 300 K in a few ps. r²SCAN+rVV10 then relaxed each glass's atoms and volume at 0 K. Springs kept the hot anions from pairing. So fast a quench leaves more disorder than a real glass has, and the composition may really crystallise or unmix. VASP then calculated the cells in r²SCAN+rVV10 at one k-point, without spin. A cell counts as relaxed if no force is over 0.15 eV/Å. A learned potential proposes how the ions follow a strain or a field, and directions in which it slides are pinned. That can leave one cell's modulus a fifth too high. The moduli are Voigt's averages, an upper bound. Neighbours are counted within 1.32 times the cation's usual distance to its three nearest anions, and their means are over the cations. The mean bond length averages each kind of bond's median. The formation energy is from the elements' crystals and molecules, whose runs had their own cutoff and k-meshes, with no correction. The electrons' responses are plain r²SCAN's. The spectrum is of independent electrons on a finer mesh, with the empty bands raised by HSE06's shift. Tauc's line is fitted where α is 30,000 to 200,000 per cm, and no gap is given where it ends well below the cells' lowest transitions. The index is at 633 nm, from ε∞ in a finite field, with that spectrum's dispersion.", "check_against_measurements": {"summary": "Against measurements on dense films and bulk glasses of oxides and oxynitrides, this method's mean error, and its root-mean-square error in a change, were: density 1% low and 5% (45 cases); Young's modulus 18% low and 21% (29 cases); index 1% high and 3% (34 cases); dielectric constant κ 3% low and 37% (76 cases); Tauc gap 13% low and 23% (31 cases, and 1 with no value). Over amorphous materials of all sorts, they were 1% high and 2% for 50 bond lengths, and 1% high and 13% for 53 coordination numbers. No formation energy or thermal conductivity was compared.", "properties": {"density": {"bar": "met", "least_change_taken_as_resolved": "12%"}, "Young's modulus": {"bar": "missed, with an error in a change of 21% (23% among films), against a bar of 11% and 64% for predicting no change", "least_change_taken_as_resolved": "26%"}, "refractive index": {"bar": "missed, with an error in a change of 4.1% among films, against a bar of 3.5% and 19% for predicting no change", "least_change_taken_as_resolved": "7%"}, "dielectric constant κ": {"bar": "missed, with an error in a change of 37% (45% among films), against a bar of 15% and 90% for predicting no change", "least_change_taken_as_resolved": "57%"}, "Tauc gap": {"bar": "missed, with an error in a change of 23%, against a bar of 9% and 39% for predicting no change", "least_change_taken_as_resolved": "26%"}, "mean bond length": {"bar": "missed, with an error in a change of 2.7% among films, against a bar of 2% and 22% for predicting no change", "least_change_taken_as_resolved": "4%"}, "mean coordination number": {"bar": "missed, with an error in a change of 13% (15% among films), against a bar of 10% and 69% for predicting no change", "least_change_taken_as_resolved": "17%"}}}, "density_g_per_cm3": {"mean": 2.637, "standard_error": 0.066, "cells": 6}, "youngs_modulus_gpa": {"mean": 61.857, "standard_error": 2.491, "cells": 5}, "refractive_index": {"mean": 1.565, "standard_error": 0.021, "cells": 4}, "static_dielectric_constant": {"mean": 5.211, "standard_error": 0.332, "cells": 4}, "tauc_gap_ev": {"mean": 6.062, "standard_error": 0.153, "cells": 4}, "mean_coordination": {"mean": 4.134, "standard_error": 0.024, "cells": 6}, "mean_bond_length_angstrom": {"mean": 1.696, "standard_error": 0.004, "cells": 6}, "formation_energy_ev_per_atom": {"mean": -3.02, "standard_error": 0.006, "cells": 6}, "reuss_lower_bound_on_youngs_modulus_gpa": 54.428, "neighbours": {"B": {"O": {"number": 3.0, "median_distance_angstrom": 1.369}}, "O": {"B": {"number": 0.122, "median_distance_angstrom": 1.369}, "Si": {"number": 1.515, "median_distance_angstrom": 1.622}, "Zr": {"number": 0.472, "median_distance_angstrom": 2.019}}, "Si": {"O": {"number": 4.007, "median_distance_angstrom": 1.622}}, "Zr": {"O": {"number": 5.167, "median_distance_angstrom": 2.019}}}, "spectrum": {"note": "Near and below the gap it includes the defect states that so fast a quench leaves.", "photon_energy_ev": [5.1, 5.6, 6.1, 6.6, 7.1, 7.6, 8.1, 8.6, 9.1], "epsilon_2": [0.0, 0.001, 0.015, 0.187, 0.643, 1.092, 1.23, 1.138, 1.261]}, "notes_on_the_results": {"remarks": ["Cell 5 gave no elastic constants. They came out unstable, which this method's noise can cause.", "HSE06's highest filled and lowest empty levels at Γ, which may be a defect's, lie 6.23, 6.02, 6.00, 5.49 eV apart in the cells. It puts the six levels on each side of the gap 1.22 eV further apart, on average, than r²SCAN does.", "Tauc's line is fitted to the cells' mean r²SCAN spectrum of independent electrons, raised by that much, where α is 30,000 to 200,000 cm⁻¹. α first reaches 10,000 cm⁻¹ at 6.30 eV and 100,000 cm⁻¹ at 7.00 eV.", "The cells' own indices are 1.554, 1.580, 1.513, 1.612, and those cells' mean density is 2.643 g/cm³."]}, "run_times": ["melt and quench on the learned potential PET-MAD-S 1.6 (with VASP's single points, to correct its pressure), 6 runs (98 to 103 atoms): 2,678 to 8,295 s each on 4 vCPUs (AMD EPYC, Intel Xeon).", "r²SCAN+rVV10 relaxation in VASP, 6 runs (98 to 103 atoms): 337 to 1,993 s each on 16 vCPUs (AMD EPYC).", "r²SCAN response to a field in VASP, 4 runs (98 to 103 atoms): 1,131 to 2,935 s each on 16 vCPUs (AMD EPYC, Intel Xeon).", "r²SCAN response to a field in VASP (again, by damped steps, as the Born charges had missed their sum rule), 3 runs (98 to 103 atoms): 1,055 to 4,956 s each on 16 vCPUs (AMD EPYC, Intel Xeon).", "r²SCAN+rVV10 force constants in VASP, 4 runs (98 to 103 atoms): 407 to 1,733 s each on 16 vCPUs (AMD EPYC, Intel Xeon).", "r²SCAN+rVV10 elastic constants in VASP, 5 runs (98 to 103 atoms): 775 to 1,772 s each on 16 vCPUs (AMD EPYC, Intel Xeon).", "HSE06 levels in VASP, 4 runs (98 to 103 atoms): 129 to 221 s each on 16 vCPUs (AMD EPYC, Intel Xeon).", "r²SCAN optical spectrum in VASP, 4 runs (98 to 103 atoms): 583 to 1,348 s each on 16 vCPUs (AMD EPYC).", "r²SCAN+rVV10 elastic constants in VASP, with no result: 1,149 s on 16 vCPUs (AMD EPYC)."]}